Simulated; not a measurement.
{"formula": "Sr4Bi6O19", "space_group": "I23", "property": "dielectric response", "method": {"name": "r²SCAN perturbation theory, at 0 K", "program": "dft", "known_error": "In our tests of r²SCAN on salts of Pb or Bi, without spin–orbit coupling, the static permittivity was typically 17% from the measured one and up to 68% (12 crystals), and no electronic permittivity under 10 was compared with a measurement."}, "notes": ["The indices and the reflectance, at normal incidence, hold well below the gap and above the vibrations, and the polarisability is by Clausius and Mossotti's relation.", "Tensors have x along a and y in the plane of a and b, and a Born tensor is that of the atom at its site's listed position, with a row for each direction of the field. An element's sites are numbered in the structure's order.", "The listed frequencies are harmonic, at Γ and transverse, with each degenerate set given once. Stability away from Γ wasn't calculated.", "The static permittivity is for a cell that keeps its shape, so it leaves out any part from a piezoelectric strain."], "caution": "Some of these results are doubtful; see the notes after them.", "values": {"static_permittivity": 14.0, "electronic_permittivity": 4.47, "ionic_permittivity": 9.56, "refractive_index": 2.11, "principal_refractive_indices": [2.113, 2.113, 2.113], "birefringence": 0.0, "reflectance_below_the_gap": 0.128, "electronic_polarisability_Å3_per_formula_unit": 58.7, "static_permittivity_tensor": [[14.0, 0, 0], [0, 14.0, 0], [0, 0, 14.0]], "electronic_permittivity_tensor": [[4.47, 0, 0], [0, 4.47, 0], [0, 0, 4.47]], "born_charges_e": [{"site": "Sr", "mean": 2.56, "tensor": [[2.56, -0.16, 0.04], [0.04, 2.56, -0.16], [-0.16, 0.04, 2.56]]}, {"site": "Bi", "mean": 4.84, "tensor": [[5.44, 0, 0], [0, 3.64, 0.1], [0, -0.14, 5.44]]}, {"site": "O1", "mean": -2.33}, {"site": "O2", "mean": -1.93, "tensor": [[-1.76, 0, 0], [0, -1.6, -0.15], [0, -0.17, -2.43]]}, {"site": "O3", "mean": -2.11, "tensor": [[-1.29, -0.08, 0.14], [-0.14, -3.1, -0.71], [0.14, -0.68, -1.95]]}], "infrared_active_frequencies_cm-1": [57, 77, 79, 104, 115, 126, 144, 154, 214, 230, 271, 297, 341, 396, 398, 415, 460, 478, 498, 561, 593, 649], "permittivity_that_each_adds": [0.18, 0.08, 1.04, 0.37, 0.37, 2.55, 0.05, 0.0, 0.0, 0.68, 1.74, 0.0, 0.69, 0.02, 0.14, 0.02, 0.89, 0.21, 0.07, 0.44, 0.0, 0.01], "other_optical_frequencies_cm-1": [94, 110, 147, 182, 208, 282, 400, 437, 474, 516, 539, 657], "highest_polar_longitudinal_frequency_cm-1": 653}, "structure": {"cell": {"a": 9.717}, "sites": [["Sr", "8c", 0.1433, 0.1433, 0.1433], ["Bi", "12e", 0.1665, 0.5, 0], ["O", "2a", 0, 0, 0], ["O", "12d", 0.3574, 0, 0], ["O", "24f", 0.0087, 0.2845, 0.6783]], "relaxed_in": "r²SCAN", "starting_structure": "a calculated one from the Alexandria database"}, "ground_state": {"method": "r²SCAN", "program": "dft", "energy_above_hull_meV_per_atom": 66, "magnetic_order": "none"}, "notes_on_the_results": {"notes": ["The least direct gap is only 0.72 eV in r²SCAN, whose gaps are usually too narrow, and spin–orbit coupling is left out, so the electronic permittivity and the figures that follow from it may be far off.", "Of the 9.56 that the ions add to the mean permittivity, 2.55 comes from the vibration at 126 cm⁻¹ (kinetic energy 65% Bi, 25% O and 10% Sr), 1.74 from that at 271 cm⁻¹ (74% O and 25% Bi) and 1.04 from that at 79 cm⁻¹ (67% Sr and 27% Bi). The lowest vibration that adds 0.1 or more is at 57 cm⁻¹ (42% Sr, 36% Bi and 22% O), and adds 0.18. The polar vibrations' mean frequency, weighted by what each adds and taken over inverse squares, is 137 cm⁻¹.", "The lowest optical vibration's kinetic energy is 42% Sr, 36% Bi and 22% O, and the highest one's 98% O.", "The remaining notes are on the crystal's structure and ground state.", "At its size, the gap in r²SCAN is typically 20 to 40% too narrow, by our tests, and can be under half the real one."]}, "run_times": {"this_property": ["r²SCAN DFPT Γ-point phonons, permittivity and Born charges with their ground state (29 atoms, 5×5×5 k-mesh, further k-points of its own for the field's response): 4.5 min on 16 vCPUs (AMD EPYC)."]}}